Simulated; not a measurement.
{"formula": "K3NdDy2Se6", "space_group": "C2/m", "property": "band gap", "method": {"name": "HSE06, without phonons or spin–orbit coupling", "program": "our DFT code", "known_error": "In our tests on six semiconductors with 4f electrons in the core, HSE06's gap was narrower than the measured one, mostly an edge of absorption, by 0.35 eV on average and by up to 0.6."}, "notes": ["HSE06's band edges were sought on its k-mesh, at points where the ground state's bands lie at or near their edges, and where its own levels pointed to a narrower gap. So a place that symmetry doesn't fix is usually taken from those bands, and is only rough.", "Real 4f levels can lie within the gap, and absorb light below it.", "Coordinates of k are in the reciprocal axes of the conventional cell.", "The remaining notes are on the crystal's structure and ground state.", "Nd and Dy are calculated as trivalent, with their 4f electrons held in the core, so those moments and levels are left out. Their PAW files are pslibrary's, regenerated with an added f projector that was set by agreement with VASP."], "values": {"band_gap_eV": 2.67, "gap_type": "indirect", "valence_top_at": "Γ", "conduction_bottom_at": "zone-boundary point k = (0, 1, 0)", "least_direct_gap_eV": 3.17, "least_direct_gap_at": "near k = (0, 0.85, 0)"}, "structure": {"cell": {"a": 7.3, "b": 12.648, "c": 7.942, "beta": 107.86}, "sites": [["K", "2a", 0, 0, 0], ["K", "4g", 0, 0.3352, 0], ["Nd", "2d", 0, 0.5, 0.5], ["Dy", "4h", 0, 0.1669, 0.5], ["Se", "4i", 0.228, 0, 0.7093], ["Se", "8j", 0.2409, 0.3292, 0.7099]], "relaxed_in": "r²SCAN+rVV10", "starting_structure": "a calculated one from the Alexandria database"}, "ground_state": {"method": "r²SCAN+rVV10", "program": "our DFT code", "energy_above_hull_meV_per_atom": 3, "band_gap_eV": 2.2, "magnetic_order_without_4f_moments": "none"}, "run_times": {"this_property": ["Our DFT code, HSE06 single point with band energies (12 atoms, 30 k-points, bands at 6 k-points): 3.9 min on 16 vCPUs (Intel Xeon)."]}}